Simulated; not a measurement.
{"formula": "SrMg3Si2", "space_group": "C2/m", "property": "Seebeck coefficient against doping and temperature", "of": {"carriers": "electrons"}, "method": {"name": "Boltzmann equation at a constant relaxation time, on HSE06's bands with spin–orbit coupling, as our own script fitted them to its levels and r²SCAN's", "program": "The DFT code and BoltzTraP2 26.3.1", "known_error": "In our tests on five undoped semimetals at 300 K, it had the wrong sign in two, and missed the measured coefficients by 8 to 79 μV/K, while it gave another, Fe₂VAl, a false gap of about 1 eV. In later tests with the DFT code on ScAs and WSi₂, whose bands overlap by over 1 eV, it had the right signs, and missed their small coefficients by up to 7 μV/K. Our only test on a doped crystal whose bands overlap by over 0.1 eV in r²SCAN was Cu₃SbSe₄, which is really a semiconductor, and there it missed measured coefficients by up to 370 μV/K. Our checks add no k-points between the lines that a note describes, so a value can occasionally be off by several times what they show, above all where many bands cross near an edge, as in a supercell."}, "notes": ["Each mass is that of one parabolic band with as many electrons and the same conductivity or Seebeck coefficient. Those are of the electrons alone, and count the undoped crystal's own among them. The Seebeck mass is null where no such band was found.", "The values without an axis are for grains of all orientations side by side. In so low a symmetry the axes are the conductivity's principal ones, which are found anew at each doping and temperature.", "While one sign of carrier conducts, the coefficient depends on how the relaxation time changes with energy, and not on its length. The second set of values has scattering in proportion to the density of states, which in doped crystals missed measurements by more, nearly always falling short, and sometimes had the wrong sign. Among undoped semimetals it had the measured sign in CoSi, NbP, NbAs, TaAs and ScAs, but on r²SCAN's bands not in Fe₂VAl.", "Doping only moves the Fermi level in the static crystal's bands, which is crude at 10²¹ per cm³. Phonon drag and polarons are left out, and whether the crystal can be so doped or so heated isn't calculated."], "caution": "Some of these results are doubtful; see the notes after them.", "values": {"net_doping_per_cm3": [1e+18, 1e+19, 1e+20, 1e+21], "seebeck_coefficient_microvolt_per_K": {"300 K": [12, 12, 13, 27], "600 K": [26, 26, 28, 48], "900 K": [39, 40, 41, 62]}, "seebeck_coefficient_with_scattering_by_density_of_states_microvolt_per_K": {"300 K": [-5, -5, -3, 28], "600 K": [3, 3, 5, 30], "900 K": [9, 9, 11, 26]}, "seebeck_coefficient_by_axis_microvolt_per_K": {"best conducting": {"300 K": [8, 8, 9, 21], "600 K": [20, 20, 21, 35], "900 K": [31, 31, 32, 45]}, "second": {"300 K": [13, 13, 15, 34], "600 K": [27, 27, 30, 62], "900 K": [42, 42, 45, 79]}, "third": {"300 K": [31, 31, 31, 31], "600 K": [55, 55, 56, 62], "900 K": [74, 74, 75, 84]}}, "conductivity_over_relaxation_time_1e18_per_ohm_m_s": {"300 K": [150, 150, 140, 110], "600 K": [140, 140, 140, 110], "900 K": [130, 130, 130, 100]}, "conductivity_over_relaxation_time_by_axis_1e18_per_ohm_m_s": {"best conducting": {"300 K": [210, 210, 210, 170], "600 K": [200, 200, 200, 160], "900 K": [190, 190, 190, 160]}, "second": {"300 K": [200, 200, 190, 140], "600 K": [180, 180, 180, 130], "900 K": [170, 170, 170, 120]}, "third": {"300 K": [33, 33, 32, 21], "600 K": [34, 34, 32, 22], "900 K": [34, 34, 33, 23]}}, "undoped_seebeck_coefficient_microvolt_per_K": {"300 K": 12, "600 K": 26, "900 K": 39}, "undoped_seebeck_coefficient_with_scattering_by_density_of_states_microvolt_per_K": {"300 K": -5, "600 K": 3, "900 K": 9}, "undoped_seebeck_coefficient_by_axis_microvolt_per_K": {"best conducting": {"300 K": 8, "600 K": 20, "900 K": 31}, "second": {"300 K": 13, "600 K": 27, "900 K": 42}, "third": {"300 K": 31, "600 K": 55, "900 K": 74}}, "undoped_conductivity_over_relaxation_time_1e18_per_ohm_m_s": {"300 K": 150, "600 K": 140, "900 K": 130}, "undoped_conductivity_over_relaxation_time_by_axis_1e18_per_ohm_m_s": {"best conducting": {"300 K": 210, "600 K": 200, "900 K": 190}, "second": {"300 K": 200, "600 K": 180, "900 K": 170}, "third": {"300 K": 33, "600 K": 34, "900 K": 34}}, "undoped_carriers_of_each_sign_per_cm3": {"300 K": 1.7e+21, "600 K": 1.7e+21, "900 K": 1.7e+21}, "fermi_level_above_the_conduction_band_bottom_eV": {"300 K": [0.48, 0.48, 0.49, 0.59], "600 K": [0.49, 0.49, 0.5, 0.59], "900 K": [0.5, 0.5, 0.51, 0.6]}, "conductivity_mass_in_electron_masses": {"300 K": [1.2, 1.2, 1.2, 1.6], "600 K": [1.2, 1.2, 1.2, 1.6], "900 K": [1.3, 1.3, 1.3, 1.6]}, "seebeck_mass_in_electron_masses": {"300 K": [null, null, null, null], "600 K": [null, null, null, null], "900 K": [null, null, null, null]}, "overlap_of_these_bands_eV": 0.81}, "structure": {"cell": {"a": 17.832, "b": 4.351, "c": 10.921, "beta": 104.17}, "sites": [["Sr", "2a", 0, 0, 0], ["Sr", "4i", 0.1545, 0, 0.7039], ["Mg", "2d", 0, 0.5, 0.5], ["Mg", "4i", 0.0432, 0, 0.3417], ["Mg", "4i", 0.2143, 0, 0.3933], ["Mg", "4i", 0.323, 0, 0.027], ["Mg", "4i", 0.3759, 0, 0.7879], ["Si", "4i", 0.1969, 0, 0.1359], ["Si", "4i", 0.3571, 0, 0.5346], ["Si", "4i", 0.4675, 0, 0.2117]], "relaxed_in": "r²SCAN", "starting_structure": "a calculated one from the Alexandria database"}, "ground_state": {"method": "r²SCAN", "program": "dft", "energy_above_hull_meV_per_atom": 52, "magnetic_order": "none"}, "notes_on_the_results": {"notes": ["The bands are r²SCAN's, corrected by a fit to HSE06's own levels at 48 k-points. Near the edges the fit misses a point that is left out of it by about 12 meV, on average.", "The bands have an overlap of 0.81 eV, against an overlap of 0.72 eV in r²SCAN with spin–orbit coupling. A narrow gap or an overlap can change much with the method, and these results with it. HSE06 was made self-consistent on a thin k-mesh, which can widen a narrow gap by about 0.05 eV.", "Within 0.3 eV of their bottom, the conduction bands have minima at a point near k = (0, 0.52, 0) (2 valleys). Here k is in the reciprocal axes of the conventional cell. Valleys with a barrier of under 15 meV between them count as one. Where two bands cross, the interpolation can make the crossing look like a valley.", "The sums count the calculated bands' states within 1.2 eV of the band edges, with BoltzTraP2's limit on the Fermi function's argument (fd._FD_XMAX) set to 60. For the second set, our script finds the mean squared velocity at each energy in bins of 0.005 meV, on up to eight randomly shifted k-meshes.", "BoltzTraP2 interpolated the bands from 3,528 k-points that symmetry leaves distinct, and misses further points in and around the overlap by about 6 meV. The crystal's lattice planes lie up to 10.6 Å apart, so each k-point near a band edge was put on a line of 12 across the zone, at right angles to those planes. As a check, the sums were repeated with lines of half as many, and with a Fourier series that is smoother from one line to the next, and on a coarser mesh of the interpolated bands, each time with other random shifts. That changes the given tables of Seebeck coefficients and conductivities by 2% or less, with a coefficient's size taken as at least 86 μV/K and at most 500. Any that it changes by over 5%, or doesn't give, is null, as is an axis's coefficient wherever its conductivity is. So is any mass or power factor that rests on one, or itself changes by over 10%, or whose best doping isn't settled.", "If the real crystal has a gap, even HSE06 may leave it too narrow or closed, since the structure was relaxed without one, which can move the bonds that set it.", "The undoped crystal's own electrons and holes change the coefficient by 10 μV/K or more up to 10²¹ per cm³ at 300 K, up to 10²¹ at 600 K and up to 10²¹ at 900 K, and the second set's often at heavier doping and lower temperature too. Those values, of which some even have their sign reversed, hang on the overlap, and on giving electrons and holes the same relaxation time.", "The undoped values hang on the overlap, and the coefficient above all on the assumption that electrons and holes have the same relaxation time. At 300 K the two sets disagree even in its sign, so the bands alone don't settle it.", "No doping that was calculated gives the coefficient the carriers' own sign, so they have no power factor."]}, "run_times": {"this_property": ["r²SCAN+SOC single point with band energies, 14 runs (18 atoms, 144 k-points): from 20 s (bands at 4 k-points) to 2.3 min (bands at 87 k-points) on 16 vCPUs, summing to 16 min.", "Gaussian-process model of a hybrid's correction to the bands, 4 runs: 2 to 3 s each on 4 vCPUs, summing to 9 s.", "HSE06+SOC single point with band energies, 3 runs (18 atoms, 10 k-points, light settings): from 53 s (bands at 12 k-points) to 2.6 min (bands at 18 k-points) on 32 vCPUs, summing to 5.4 min.", "r²SCAN+SOC single point with band energies, 27 runs (18 atoms, 144 k-points): from 1.7 min (bands at 102 k-points) to 6.2 min (bands at 101 k-points) on 16 vCPUs (Intel Xeon), summing to 74 min.", "BoltzTraP2, band interpolation and Boltzmann transport, 3 runs (18 atoms, 17 bands): from 2.2 min (2,637 irreducible k-points) to 3.3 min (3,528 irreducible k-points) on 16 vCPUs (AMD EPYC), summing to 8.1 min.", "BoltzTraP2, band interpolation and Boltzmann transport (18 atoms, 17 bands, 3,528 irreducible k-points): 76 s on 4 vCPUs (AMD EPYC).", "BoltzTraP2, band interpolation and search for valleys (18 atoms, 17 bands, 799 irreducible k-points): 26 s on 4 vCPUs (Intel Xeon).", "Together these used 29 vCPU-hours."]}}